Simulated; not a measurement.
{"formula": "Ag4TiS4", "space_group": "I-42m", "property": "Bader charges", "method": {"name": "r²SCAN, with Bader's analysis of the density", "program": "our DFT code", "known_error": "In our tests on over 100 crystals, our DFT code's and VASP's mean charges of an element differed by 0.01 e in the median, and by about 0.3 e at most, in perchlorates, where our DFT code's match a calculation with all the electrons."}, "notes": ["Sites are numbered by element in the order of the structure's list, and are given only where an element's atoms differ by 0.05 e or more.", "A Bader charge is not an oxidation state: in a salt it's usually smaller, and in an alloy it also counts how the atoms share the space.", "Our own script averages the atoms' charges, and gives any maximum of the density on a bond between two like atoms of a non-metal or metalloid to those atoms.", "The remaining notes are on the crystal's structure and ground state.", "r²SCAN puts Cu's and Ag's filled d levels too high, so such a compound's gap is typically 0.6 to 1.1 eV too narrow, and can close."], "structure": {"cell": {"a": 6.045, "c": 10.713}, "sites": [["Ag", "4c", 0, 0.5, 0], ["Ag", "4e", 0, 0, 0.2984], ["Ti", "2a", 0, 0, 0], ["S", "8i", 0.2179, 0.2179, 0.1268]], "relaxed_in": "r²SCAN", "starting_structure": "a calculated one, made by putting other elements into a structure from the Materials Project or the Crystallography Open Database and relaxing it with the learned potential PET-OMat"}, "values": {"mean_charges_e": {"Ag": 0.43, "Ti": 1.73, "S": -0.87}, "charges_of_unlike_sites_e": {"Ag1": 0.38, "Ag2": 0.49}, "mean_basin_volumes_Å3": {"Ag": 21.4, "Ti": 10.0, "S": 25.0}}, "ground_state": {"method": "r²SCAN", "program": "our DFT code", "energy_above_hull_meV_per_atom": 7, "magnetic_order": "none"}, "run_times": {"this_property": ["Our DFT code, r²SCAN single point with Bader charges (9 atoms, 200 k-points): 17 s on 4 vCPUs (AMD EPYC)."]}}